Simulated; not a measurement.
{"formula": "In8Sn3Bi2", "space_group": "C2/m", "property": "Mössbauer parameters", "of": {"nucleus": "119Sn"}, "method": {"name": "r²SCAN", "program": "dft", "known_error": "In our tests its isomer shifts missed 27 measured ones by 0.12 mm/s on average, and its splittings were typically a quarter off, and too large for tin(II)."}, "notes": ["The parameters are for atoms at rest. Velocities are for the γ ray of 23.87 keV. The splitting has the sign of eQVzz, for the excited level's tabulated quadrupole moment Q of −132 mb (Stone, IAEA, INDC(NDS)-0833, 2021). A site's number counts its element's sites in the structure's order.", "The isomer shift is against CaSnO₃ or SnO₂, from the density at the nucleus by a straight line that is fitted to the measured shifts of 27 sites. How well it ranks similar crystals hasn't been tested.", "Spin–orbit coupling is left out, which can move the gradients at and beside In, Sn and Bi. In our tests it moved some heavy elements' by next to nothing, and Bi's in Bi₂Se₃ by over half.", "The remaining notes are on the crystal's structure and ground state.", "r²SCAN puts grey tin, the reference for Sn, about 0.1 eV per atom too far below white tin, the metal (against the real difference in Mehl et al., arXiv:2010.07168). So a metal's formation energy can be about 0.1 eV too high for each Sn atom, as our fit to measured intermetallics also finds, with a wide scatter. That changes its energy above the hull only where elemental Sn is a competing phase."], "values": {"sites": {"Sn1": {"isomer_shift_mm_per_s": 3.0, "quadrupole_splitting_mm_per_s": 0.78, "Vzz_1e21_V_per_m2": -9.35, "asymmetry": 0.13, "Vzz_axis": "along a"}, "Sn2": {"isomer_shift_mm_per_s": 2.67, "quadrupole_splitting_mm_per_s": 0.48, "Vzz_1e21_V_per_m2": -5.61, "asymmetry": 0.44, "Vzz_axis": "at 13° to its shortest bond (to In)"}}, "mean_isomer_shift_mm_per_s": 2.78}, "structure": {"cell": {"a": 18.754, "b": 6.376, "c": 6.338, "beta": 101.32}, "sites": [["In", "4i", 0.1456, 0, 0.8008], ["In", "4i", 0.4259, 0, 0.0704], ["In", "8j", 0.1463, 0.2567, 0.353], ["Sn", "2a", 0, 0, 0], ["Sn", "4h", 0, 0.2508, 0.5], ["Bi", "4i", 0.2712, 0, 0.2224]], "relaxed_in": "r²SCAN", "starting_structure": "a calculated one from the Alexandria database"}, "ground_state": {"method": "r²SCAN", "program": "dft", "energy_above_hull_meV_per_atom": 99, "magnetic_order": "none"}, "notes_on_the_results": {"notes": ["At Sn1, a coarser mesh of k-points changes the quadrupole splitting by 0.10 mm/s.", "By Löwdin's projections, Sn1's valence shell holds 1.67 s and 2.17 p electrons, of which the p orbital along the axis of Vzz holds 0.81 electrons, and the two across it 0.68 each on average; Sn2's valence shell holds 1.54 s and 2.37 p electrons, of which the p orbital along the axis of Vzz holds 0.83 electrons, and the two across it 0.77 each on average. These counts move charge from anions to cations, so they compare only between sites with like neighbours, and to about 0.03 electron. In our tests an imbalance of under 0.2 electron followed the gradient poorly. In a few test crystals an s electron was worth about +3.6 mm/s of shift, and a p electron −0.4."]}, "run_times": {"this_property": ["r²SCAN single point with electric field gradients, 2 runs (13 atoms): 8 s (240 k-points) and 15 s (540 k-points) on 16 vCPUs (AMD EPYC).", "r²SCAN single point (13 atoms, 240 k-points): 49 s on 16 vCPUs (Intel Xeon).", "Together these used 19 vCPU-minutes."]}}